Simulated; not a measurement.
{"title": "Selective deposition: AlCl₃ [aluminium trichloride] on a layer of the inhibitor aniline on bare W(110)", "layer": {"each_molecule_binds_by": "aniline → C₆H₆N* + ½ H₂", "molecules_in_the_full_cell": 4, "molecules_per_nm2": 2.7, "note": "The layer is taken as given here, whether or not it would form and last at a process's temperature."}, "notation": "A star marks what is bound to the surface, and an inhibitor's group is written as its formula in square brackets.", "series": [{"series": "Selective deposition: AlCl₃ [aluminium trichloride] on a layer of aniline on each surface", "what_changes": "the surface"}, {"series": "Selective deposition: each precursor on a layer of aniline on bare W(110)", "what_changes": "the precursor"}, {"series": "Selective deposition: AlCl₃ [aluminium trichloride] on a layer of each inhibitor on bare W(110)", "what_changes": "the inhibitor"}], "method": {"slab": "The slab was cut from the bulk crystal, with 4 atomic layers. The lowest 2 are held at the bulk's places. Its pattern was then repeated in a wider cell. Learned potentials proposed the layer's packing. For this record DFT relaxed all but the 42 held atoms of the slab's 136 (W₈₄C₂₄H₂₄N₄), in a periodic cell of 12.94 by 12.94 Å at 118° (1.48 nm²) that is 27.5 Å high. Those atoms and that height are the full layer's.", "dft": "Plane-wave PAW DFT, with a cutoff of 510 eV (around which the plane waves fade out), a 2×2 mesh of k-points shifted from Γ by 0.5 and 0.5 of a step, Gaussian smearing of 0.2 eV and a dipole correction. Each gas is one molecule in a box, at the same cutoff. Structures were converged on r²SCAN+rVV10's own forces, to 0.05 eV/Å, or at worst 0.1, unless a doubt says otherwise, by our optimiser, in which a learned potential only chooses the next point. Each energy is then a single point with a search for lower electronic states, magnetic ones included. The values in optB88-vdW and rev-vdW-DF2 are such single points on r²SCAN+rVV10's structures, and not those methods' own minima or saddles.", "search": "The structures were proposed by the potential PET-MAD (PET-MAD-S 1.6, learned from r²SCAN without spin), with D3(BJ) added. For binding, the whole precursor was dropped on the layer from up to 32 starts, and the lowest were briefly annealed with the layer. A reaction's own start counts as bound too, unless the potential's way in to it has a hump that would hinder it. A lower start behind such a hump is noted, or listed as a reaction if it binds by over 1.8 eV. Each search's energies count from the lowest, in DFT, of a few forms of the layer alone, among them any lower one that it had itself made. These reactions were searched, unless a note says otherwise: the sort that is fastest on the clean face and up to two others, at the roomiest places that the layer leaves, and the likeliest of a few sorts of attack on the inhibitor. For each, the precursor was lowered into the layer from up to 32 starts, held with its bonds half made, and annealed. The lowest structures were climbed to saddles, or scanned along those bonds. Where the top was low, the precursor was also drawn back out by stages, to look for a higher point on its way in. DFT then converged the best path's top and its products, but didn't follow the path between them. A saddle has a negative curvature in DFT along the reacting bonds, and may have soft unstable motions besides. Where none was reached, the top is a structure that springs held, without the springs' energy, which can lie above or below the true saddle. Where the way in has a top too, the values are for the one whose free energy at 500 K is estimated to be higher, and each rate takes whichever is higher by its own method and temperature. A second learned potential also annealed some of the best structures, and its structure is used where DFT found that clearly lower. A lower pose or path, or another reaction altogether, may exist.", "states": "All of these are r²SCAN+rVV10's, unless a key names another method. An atom's number is its place in the cell, and a bonded neighbour is any atom within about 1.3 times the sum of the covalent radii, which at a saddle can be a mere contact. Energies count from the surface before the step, with any arriving gas far away. The dipole is the whole cell's, and is positive where its positive end is on top. The room above a site is the mean distance to the inhibitors' nearest heavy atom from points 1.5, 3 and 4.5 Å above it, each counted up to 6 Å. Positions are those of the precursor and the atoms that hold it, with the vacuum along +z.", "rates": "Rates are by transition-state theory, from each named method's energies on r²SCAN+rVV10's structures, with a value for each temperature. The spread is the range of the methods' logarithms. rev-vdW-DF2 and optB88-vdW are close kin, so their agreement shows little. Gases are ideal, with their translation, rigid rotation, symmetry number and spin. Vibrations from the clean face are r²SCAN+rVV10's harmonic ones for the same sort of state without the inhibitor, so they leave out any entropy that crowding takes. Estimated vibrations come from a rule of ours, which turns a gas's rigid motions into soft vibrations and is fitted to calculated ones, so their prefactors are only typical ones. On 919 calculated states, most of them outside that fit, it misses the free energy's thermal part by 12% on average (about 13-fold in a rate at 280 °C), and by far more with bulky ligands, so it's shifted to match a like calculated state where there is one. Every site is taken to cover 0.2 nm², to match the calculated one, to ignore its neighbours and to trap each molecule that strikes it while it's empty. Desorption follows from that by detailed balance. “At once” marks a constant over kT/h, about 10¹³ s⁻¹, where this theory fails and no spread is given. A reaction's rate is how fast an unreacted site is converted for good, if that were its only reaction. A product can fall back until its by-product leaves, or until a further step uses it up, which is assumed to take a second. Only the time that a site spends unreacted is counted, so a rate can exceed that step's. The rate includes the wait for a molecule, so it can't exceed the collisions, and methods that all reach that limit may still differ on the barrier. Tunnelling, other conformers and a weakly bound molecule's free gliding are left out, so the spread isn't the whole error. These are single steps on an ideal face, and not rates of growth."}, "known_errors": ["This method's transition states missed our check against measurements: r²SCAN+rVV10 put 18 of 19, mostly of small molecules on silicon and metals, lower against the gas than experiments do, and was off by 0.38 eV on average (76% of their mean size, or 3.7 decades in a rate at 250 °C), and rev-vdW-DF2 by 0.30 eV (59%). A second check judged r²SCAN+rVV10's mean errors by pass marks that we fixed beforehand. Its measurements are mostly of small molecules, and its desorptions mostly of weakly bound ones, near 200 K. The 55 free-energy barriers to desorption from metals were 22% off, mostly too high, which passes, but is no better than guessing one value for all (rev-vdW-DF2 was 30% off, mostly too low, and misses). Without Au and Ag r²SCAN+rVV10's error is 32%, which would miss. The 31 on bare oxides and graphite were 18% off, which passes (rev-vdW-DF2 was 29% off, and misses). The 20 prefactors of desorption were 1.5 decades off, mostly too high, which only just passes, but is no better than guessing one value for all. The 16 free-energy barriers to a first reaction on metals were 26% off, mostly too low, which misses (rev-vdW-DF2 was 26% off, mostly too low, and misses). The 14 free-energy barriers to a layer's decomposition on metals were 51% off, mostly too high, which misses, and is no better than guessing one value for all (rev-vdW-DF2 was 50% off, and misses). The worst was four times too high, in a perfect layer that left its fragments no free site, and 3 more layers gave no value. The 10 chances that a precursor reacts at a collision were 4.2 decades off, too high in 8, which misses, and is no better than guessing one value for all (rev-vdW-DF2 was 4.0 decades off, too high in 8, and misses). About half of those references are our estimates from the dose that saturates a face, whereas the calculation is for its best site. The 12 chances that H₂ or CH₄ reacts at a collision with a metal were 1.6 decades off, too high in 12, which passes (rev-vdW-DF2 was 1.0 decades off, too high in 10, and passes). The 43 full layers' densities were 27% off, which misses. On metals the outcome was right for 42 of 43 molecules that react on heating, and 18 of 27 that leave whole, which misses. Another 5 of its slowest cases hadn't ended. No rate was checked for a precursor of Mo, Ru or Hf, on a native oxide, or for any precursor on a layer.", "The layer is one packing in a small periodic cell, on an ideal slab, and a missing molecule repeats in every cell. A real layer has a range of gaps, and boundaries and dirt, and can spread aside to make room. A co-reactant can also change it, as by hydrolysing a silane's remaining ligands. So these numbers don't say whether a real film grows. No barrier in a layer has been checked against a measurement.", "Forty cases on layers were searched again, from another seed and with twice the effort. In r²SCAN+rVV10, 76 bound states moved by 0.06 eV on average (5% of the binding), and three were lower by 0.2 to 0.9 eV. 126 reactions' tops moved by 0.15 eV (13% of their mean distance from the gas's level): 12 were lower by 0.2 to 1.3 eV, and 14 higher by 0.2 to 1.0. So the fastest rate at 250 °C moved over a hundredfold on 17 of 75 faces. Both searches share their potentials and their rules for sites, and can miss the same path.", "Outside the rates, energies are electronic ones, extrapolated to no smearing, with no zero-point, thermal or entropy terms and no spin–orbit coupling. They hold for this slab and coverage, and the slab's size wasn't varied for this case.", "These are calculated steps on ideal slabs, and no forecast of whether or where a film grows, even where the methods agree. A rule that we built on such steps called 22 of 50 published cases of selective deposition rightly (44%), where always saying “no selectivity” gets 25."], "on_the_full_layer": {"the_layer_alone": {"room_above_the_roomiest_site_Å": 2.6, "work_function_eV": 3.13, "dipole_e_Å": 1.58}, "binding": {"value": {"quantity": "adsorption energy of the whole precursor, which is negative where it binds", "eV": {"r²SCAN+rVV10": -1.88, "optB88-vdW": -1.74, "rev-vdW-DF2": -1.59}, "agreement": "The slab's 3 methods with dispersion agree on the sign, and span 0.29 eV, or 15% of r²SCAN+rVV10's value."}, "held_by": "bonding of its Al to an inhibitor's N", "shortest_distances_Å": {"its Al to an inhibitor's N": 1.93}, "height_of_its_Al_above_the_undisturbed_layer's_highest_heavy_atom_Å": -0.5, "bader_charge_of_the_bound_molecule_e": -0.02}, "reactions": [{"sort": "scission of its Al–Cl bond", "equation": "AlCl₃ → AlCl₂* + Cl*", "outcome": "DFT converged a saddle, which in the learned potential leads from the whole precursor to the products.", "doubts": ["Some of these results are doubtful; see the notes after them."], "values": [{"quantity": "energy of the saddle, from the layer and the gas apart", "eV": {"r²SCAN+rVV10": -0.95, "optB88-vdW": -0.67, "rev-vdW-DF2": -0.76}, "agreement": "The slab's 3 methods with dispersion agree on the sign, and span 0.28 eV, or 29% of r²SCAN+rVV10's value."}, {"quantity": "barrier, from the bound precursor to the saddle", "eV": {"r²SCAN+rVV10": 0.92, "optB88-vdW": 1.06, "rev-vdW-DF2": 0.84}, "agreement": "The slab's 3 methods with dispersion span 0.22 eV, or 24% of r²SCAN+rVV10's value."}, {"quantity": "reaction energy with all the products on the surface, from the layer and the gas apart", "eV": {"r²SCAN+rVV10": -1.29, "optB88-vdW": -0.91, "rev-vdW-DF2": -1.0}, "agreement": "The slab's 3 methods with dispersion agree on the sign, and span 0.38 eV, or 29% of r²SCAN+rVV10's value."}], "states": [{"state": "the reaction's top", "energy_eV": -0.95, "lengths_Å": {"Al137–Cl139": 2.93, "Al137–W76": 2.91, "Cl139–W81": 3.29}, "height_of_its_Al_above_the_undisturbed_layer's_highest_heavy_atom_Å": -2.4, "bonded_neighbours_Å": {"W76": "10 W at 2.64 to 3.19, Al137 2.91", "W81": "N85 2.22, C86 2.55, C87 2.63, 10 W at 2.62 to 3.24", "Al137": "Cl140 2.19, Cl138 2.21, W77 2.78, W73 2.87, W76 2.91", "Cl139": "W82 2.55, W77 2.57"}, "bader_charges_e": {"W76": -0.01, "W81": 0.35, "Al137": 1.61, "Cl139": -0.68}, "work_function_eV": 3.96, "dipole_e_Å": 0.89}, {"state": "the products on the surface", "energy_eV": -1.29, "lengths_Å": {"Al137–Cl139": 3.59, "Al137–W76": 2.63, "Cl139–W81": 3.24}, "height_of_its_Al_above_the_undisturbed_layer's_highest_heavy_atom_Å": -2.5, "bonded_neighbours_Å": {"W76": "Al137 2.63, 10 W at 2.63 to 3.15", "W81": "N85 2.22, C86 2.54, C87 2.66, 10 W at 2.63 to 3.20", "Al137": "Cl140 2.19, Cl138 2.23, C117 2.25, W76 2.63, W72 2.85, W73 3.09", "Cl139": "W77 2.52, W82 2.53"}, "bader_charges_e": {"W76": -0.42, "W81": 0.33, "Al137": 2.0, "Cl139": -0.65}, "work_function_eV": 4.03, "dipole_e_Å": 0.83}], "notes_on_the_results": {"doubts": ["The search moved inhibitors by up to 1.9 Å across the face, and the energies include that. No barrier to those moves was calculated, so the layer may block more than this shows."]}}, {"sort": "an attack at the N that anchors the inhibitor, with a ligand going to the face's W", "equation": "[C₆H₆N]* + AlCl₃ → Cl* + [C₆H₆N]AlCl₂*", "outcome": "DFT converged a saddle, which in the learned potential leads from the whole precursor to the products. On the way in between the inhibitors, the potential found no hump that lay above both its own top of the reaction and a level 1.1 eV under the gas.", "values": [{"quantity": "energy of the saddle, from the layer and the gas apart", "eV": {"r²SCAN+rVV10": -0.59, "optB88-vdW": -0.45, "rev-vdW-DF2": -0.44}, "agreement": "The slab's 3 methods with dispersion agree on the sign, and span 0.15 eV, or 25% of r²SCAN+rVV10's value."}, {"quantity": "barrier, from the bound precursor to the saddle", "eV": {"r²SCAN+rVV10": 1.28, "optB88-vdW": 1.28, "rev-vdW-DF2": 1.15}, "agreement": "The slab's 3 methods with dispersion span 0.13 eV, or 10% of r²SCAN+rVV10's value."}, {"quantity": "reaction energy with all the products on the surface, from the layer and the gas apart", "eV": {"r²SCAN+rVV10": -1.59, "optB88-vdW": -1.29, "rev-vdW-DF2": -1.28}, "agreement": "The slab's 3 methods with dispersion agree on the sign, and span 0.31 eV, or 19% of r²SCAN+rVV10's value."}], "states": [{"state": "the reaction's top", "energy_eV": -0.59, "lengths_Å": {"Al137–N111": 2.85, "Al137–Cl138": 3.39, "Cl138–W73": 3.27, "N111–W73": 3.29}, "height_of_its_Al_above_the_undisturbed_layer's_highest_heavy_atom_Å": -0.7, "bonded_neighbours_Å": {"W73": "10 W at 2.60 to 3.14", "N111": "H118 1.02, C112 1.43, W68 2.09", "Al137": "C117 1.96, Cl139 2.10, Cl140 2.10", "Cl138": "W77 2.55, W76 2.58"}, "bader_charges_e": {"W73": 0.13, "N111": -1.22, "Al137": 2.35, "Cl138": -0.67}, "work_function_eV": 3.72, "dipole_e_Å": 1.08}, {"state": "the products on the surface", "energy_eV": -1.59, "lengths_Å": {"Al137–N111": 1.94, "Al137–Cl138": 3.86, "Cl138–W73": 3.36, "N111–W73": 3.52}, "height_of_its_Al_above_the_undisturbed_layer's_highest_heavy_atom_Å": -1.0, "bonded_neighbours_Å": {"W73": "10 W at 2.60 to 3.15", "N111": "H118 1.02, C112 1.47, Al137 1.94, W68 2.26", "Al137": "N111 1.94, C117 2.04, C112 2.31, Cl139 2.11, Cl140 2.13", "Cl138": "W76 2.54, W77 2.55"}, "bader_charges_e": {"W73": 0.11, "N111": -1.4, "Al137": 2.45, "Cl138": -0.65}, "work_function_eV": 4.04, "dipole_e_Å": 0.83}], "positions_Å": {"the reaction's top": "W68 5.09 2.14 12.80; W73 7.53 3.31 12.54; W76 10.23 1.69 12.59; W77 10.05 4.42 12.77; N111 5.66 1.82 14.79; C112 6.21 0.51 14.58; C117 7.67 0.41 14.96; H118 4.92 1.80 15.49; Al137 7.64 1.21 16.75; Cl138 9.85 2.92 14.82; Cl139 9.41 1.45 17.86; Cl140 5.93 1.11 17.96"}}], "rates": {"celsius": [150, 250, 350], "gas_pressure_Pa": 10, "log10_collisions_with_a_site_per_second": [4.3, 4.3, 4.3], "the_whole_molecule": {"vibrations": "estimated", "entropy_of_adsorption_J_per_mol_K_at_250_C_and_1_bar": -165, "desorption": {"log10_prefactor_per_second_at_250_C": 16.7, "arrhenius_activation_energy_eV_at_250_C": {"r²SCAN+rVV10": 1.77, "rev-vdW-DF2": 1.49, "optB88-vdW": 1.63}, "log10_rate_constant_per_second": {"r²SCAN+rVV10": [-4.5, -0.4, 2.3], "rev-vdW-DF2": [-1.1, 2.3, 4.6], "optB88-vdW": [-2.8, 1.0, 3.5], "spread": [3.4, 2.7, 2.3]}}, "log10_share_of_sites_taken_if_it_did_not_react": {"r²SCAN+rVV10": [0.0, 0.0, 0.0], "rev-vdW-DF2": [0.0, 0.0, -0.5], "optB88-vdW": [0.0, 0.0, -0.1], "spread": [0.0, 0.0, 0.5]}}, "reactions": [{"equation": "AlCl₃ → AlCl₂* + Cl*", "note": "By r²SCAN+rVV10 at 150 °C its product mostly falls back, so its rate rests on the assumed further step, and would be higher if that is quicker.", "vibrations": "from the clean face and estimated", "over_its_transition_state_from_the_bound_molecule": {"log10_prefactor_per_second_at_250_C": 13.1, "log10_rate_constant_per_second": {"r²SCAN+rVV10": [1.5, 3.7, 5.2], "rev-vdW-DF2": [2.6, 4.6, 5.9], "optB88-vdW": [-0.1, 2.4, 4.1], "spread": [2.7, 2.2, 1.8]}}, "log10_rate_per_site_per_second_if_it_were_the_only_reaction": {"r²SCAN+rVV10": [-7.0, -5.6, -4.7], "rev-vdW-DF2": [-7.0, -5.7, -5.3], "optB88-vdW": [-9.8, -8.0, -6.8], "spread": [2.8, 2.4, 2.1]}}, {"equation": "[C₆H₆N]* + AlCl₃ → Cl* + [C₆H₆N]AlCl₂*, where the inhibitor's group is in square brackets", "note": "By r²SCAN+rVV10 at 150 °C its product mostly falls back, so its rate rests on the assumed further step, and would be higher if that is quicker.", "vibrations": "estimated", "over_its_transition_state_from_the_bound_molecule": {"log10_prefactor_per_second_at_250_C": 13.1, "arrhenius_activation_energy_eV_at_250_C": {"r²SCAN+rVV10": 1.33, "rev-vdW-DF2": 1.2, "optB88-vdW": 1.33}, "log10_rate_constant_per_second": {"r²SCAN+rVV10": [-2.7, 0.3, 2.3], "rev-vdW-DF2": [-1.2, 1.6, 3.4], "optB88-vdW": [-2.8, 0.3, 2.3], "spread": [1.6, 1.3, 1.1]}}, "log10_reverse_rate_constant_per_second": {"r²SCAN+rVV10": [0.7, 3.1, 4.7], "rev-vdW-DF2": [2.6, 4.6, 5.9], "optB88-vdW": [2.5, 4.5, 5.9], "spread": [1.9, 1.5, 1.2]}, "log10_rate_of_first_reaching_its_product_per_site_per_second": {"r²SCAN+rVV10": [-2.7, 0.3, 2.3], "rev-vdW-DF2": [-1.2, 1.6, 2.9], "optB88-vdW": [-2.8, 0.3, 2.3], "spread": [1.6, 1.3, 0.6]}, "log10_rate_per_site_per_second_if_it_were_the_only_reaction": {"r²SCAN+rVV10": [-3.5, -2.8, -2.4], "rev-vdW-DF2": [-3.7, -3.0, -3.0], "optB88-vdW": [-5.3, -4.3, -3.6], "spread": [1.8, 1.5, 1.2]}}]}}, "on_the_layer_with_one_molecule_missing": {"the_layer_alone": {"room_above_the_roomiest_site_Å": 4.0, "work_function_eV": 3.25, "dipole_e_Å": 1.47}, "binding": {"value": {"quantity": "adsorption energy of the whole precursor, which is negative where it binds", "eV": {"r²SCAN+rVV10": -3.33, "optB88-vdW": -3.1, "rev-vdW-DF2": -3.07}, "agreement": "The slab's 3 methods with dispersion agree on the sign, and span 0.26 eV, or 8% of r²SCAN+rVV10's value."}, "held_by": "bonding of its Al to the face's W, bonding of its Cl to the face's W and hydrogen bonding of its Cl to an inhibitor's H", "shortest_distances_Å": {"its Cl to the face's W": 2.66, "its Al to the face's W": 2.6}, "height_of_its_Al_above_the_undisturbed_layer's_highest_heavy_atom_Å": -0.2, "bader_charge_of_the_bound_molecule_e": -0.4}, "reactions": [{"sort": "scission of its Al–Cl bond", "equation": "AlCl₃ → AlCl₂* + Cl*", "outcome": "DFT converged a saddle, which in the learned potential leads from the whole precursor to the products. On the way in between the inhibitors, the potential found no hump that lay above both its own top of the reaction and a level 1.1 eV under the gas.", "values": [{"quantity": "energy of the saddle, from the layer and the gas apart", "eV": {"r²SCAN+rVV10": -3.22, "optB88-vdW": -2.97, "rev-vdW-DF2": -2.96}, "agreement": "The slab's 3 methods with dispersion agree on the sign, and span 0.26 eV, or 8% of r²SCAN+rVV10's value."}, {"quantity": "barrier, from the bound precursor to the saddle", "eV": {"r²SCAN+rVV10": 0.11, "optB88-vdW": 0.13, "rev-vdW-DF2": 0.11}, "agreement": "The slab's 3 methods with dispersion span 0.02 eV, or 18% of r²SCAN+rVV10's value."}, {"quantity": "reaction energy with all the products on the surface, from the layer and the gas apart", "eV": {"r²SCAN+rVV10": -3.37, "optB88-vdW": -3.03, "rev-vdW-DF2": -3.08}, "agreement": "The slab's 3 methods with dispersion agree on the sign, and span 0.34 eV, or 10% of r²SCAN+rVV10's value."}], "states": [{"state": "the reaction's top", "energy_eV": -3.22, "lengths_Å": {"Al124–Cl126": 2.8, "Al124–W77": 2.88, "Cl126–W77": 2.52}, "height_of_its_Al_above_the_undisturbed_layer's_highest_heavy_atom_Å": -0.2, "bonded_neighbours_Å": {"W77": "Cl126 2.52, 10 W at 2.72 to 3.18, Al124 2.88", "Al124": "Cl127 2.17, Cl125 2.23, Cl126 2.80, W82 2.54, W77 2.88, W78 3.00", "Cl126": "W77 2.52, Al124 2.80"}, "bader_charges_e": {"W77": 0.16, "Al124": 1.86, "Cl126": -0.7}, "work_function_eV": 3.91, "dipole_e_Å": 0.93}, {"state": "the products on the surface", "energy_eV": -3.37, "lengths_Å": {"Al124–Cl126": 3.48, "Al124–W77": 2.96, "Cl126–W77": 2.46}, "height_of_its_Al_above_the_undisturbed_layer's_highest_heavy_atom_Å": -0.3, "bonded_neighbours_Å": {"W77": "Cl126 2.46, 10 W at 2.67 to 3.17, Al124 2.96", "Al124": "Cl127 2.17, Cl125 2.23, W82 2.51, W78 2.90, W77 2.96, W66 3.21", "Cl126": "W77 2.46, W73 2.66, W76 2.67"}, "bader_charges_e": {"W77": 0.14, "Al124": 1.76, "Cl126": -0.66}, "work_function_eV": 3.86, "dipole_e_Å": 0.97}], "positions_Å": {"the reaction's top": "W77 10.04 4.37 12.70; W78 9.81 7.14 12.68; W82 12.50 5.53 12.57; Al124 11.37 5.77 14.84; Cl125 10.03 7.45 15.42; Cl126 9.52 3.68 15.07; Cl127 12.39 5.22 16.67"}}, {"sort": "the reaction of a pose as DFT relaxed it", "equation": "AlCl₃ → its products* (Al–Cl parted)", "outcome": "A pose that the learned potential had reached from the gas, with springs keeping the precursor whole, reacted as DFT relaxed it. No barrier before that pose was searched for.", "values": [{"quantity": "reaction energy with all the products on the surface, from the layer and the gas apart", "eV": {"r²SCAN+rVV10": -2.67, "optB88-vdW": -2.23, "rev-vdW-DF2": -2.33}, "agreement": "The slab's 3 methods with dispersion agree on the sign, and span 0.44 eV, or 16% of r²SCAN+rVV10's value."}], "states": [{"state": "the products on the surface", "energy_eV": -2.67, "height_of_its_Al_above_the_undisturbed_layer's_highest_heavy_atom_Å": -0.2, "bonded_neighbours_Å": {"Al124": "Cl125 2.17, Cl127 2.26, Cl126 2.60, C115 2.34, W74 2.70, W77 2.74, W78 2.85"}, "bader_charges_e": {"Al124": 1.86}, "work_function_eV": 3.81, "dipole_e_Å": 1.02}]}], "not_searched": ["No further reaction was searched, since in the learned potential the precursor reacts freely with the face itself."], "note_on_the_rates": "The bound precursor hardly leaves at these temperatures, so its metal is taken up however slowly it then reacts.", "rates": {"celsius": [150, 250, 350], "gas_pressure_Pa": 10, "log10_collisions_with_a_site_per_second": [4.3, 4.3, 4.3], "the_whole_molecule": {"vibrations": "estimated", "entropy_of_adsorption_J_per_mol_K_at_250_C_and_1_bar": -165, "desorption": {"log10_prefactor_per_second_at_250_C": 16.7, "arrhenius_activation_energy_eV_at_250_C": {"r²SCAN+rVV10": 3.23, "rev-vdW-DF2": 2.97, "optB88-vdW": 3.0}, "log10_rate_constant_per_second": {"r²SCAN+rVV10": [-21.8, -14.4, -9.4], "rev-vdW-DF2": [-18.7, -11.9, -7.3], "optB88-vdW": [-19.0, -12.2, -7.6], "spread": [3.1, 2.5, 2.1]}}, "log10_share_of_sites_taken_if_it_did_not_react": {"r²SCAN+rVV10": [0.0, 0.0, 0.0], "rev-vdW-DF2": [0.0, 0.0, 0.0], "optB88-vdW": [0.0, 0.0, 0.0], "spread": [0.0, 0.0, 0.0]}}, "reactions": [{"equation": "AlCl₃ → AlCl₂* + Cl*", "note": "By r²SCAN+rVV10 at 150 °C its product mostly falls back, so its rate rests on the assumed further step, and would be higher if that is quicker, as when its parts move apart on the metal or one of them desorbs.", "vibrations": "from the clean face and estimated", "over_its_transition_state_from_the_bound_molecule": {"log10_prefactor_per_second_at_250_C": 13.1, "arrhenius_activation_energy_eV_at_250_C": {"r²SCAN+rVV10": 0.16, "rev-vdW-DF2": 0.15, "optB88-vdW": 0.18}, "log10_rate_constant_per_second": {"r²SCAN+rVV10": [11.2, 11.6, 11.8], "rev-vdW-DF2": [11.3, 11.6, 11.9], "optB88-vdW": [11.0, 11.4, 11.6], "spread": [0.3, 0.2, 0.3]}}, "log10_reverse_rate_constant_per_second": {"r²SCAN+rVV10": [10.8, 11.2, 11.5], "rev-vdW-DF2": [11.2, 11.5, 11.8], "optB88-vdW": [11.8, 12.1, 12.2], "spread": [1.0, 0.9, 0.7]}, "log10_rate_of_first_reaching_its_product_per_site_per_second": {"r²SCAN+rVV10": [4.3, 4.3, 4.3], "rev-vdW-DF2": [4.3, 4.3, 4.3], "optB88-vdW": [4.3, 4.3, 4.3], "spread": [0.0, 0.0, 0.0]}, "log10_rate_per_site_per_second_if_it_were_the_only_reaction": {"r²SCAN+rVV10": [0.5, 0.4, 0.3], "rev-vdW-DF2": [0.1, 0.1, 0.1], "optB88-vdW": [-0.9, -0.7, -0.6], "spread": [1.4, 1.1, 0.9]}}, {"equation": "AlCl₃ → its products* (Al–Cl parted)", "note": "No barrier was found on the path to its product. By r²SCAN+rVV10 at 150 °C its product mostly falls back, so its rate rests on the assumed further step, and would be higher if that is quicker.", "vibrations": "estimated", "log10_rate_per_site_per_second_if_it_were_the_only_reaction": {"r²SCAN+rVV10": [-7.9, -6.4, -5.4], "rev-vdW-DF2": [-8.8, -7.2, -6.0], "optB88-vdW": [-10.4, -8.4, -7.0], "spread": [2.5, 2.0, 1.6]}}]}}, "run_times": ["annealing of the layer with the learned potential PET-MAD and D3(BJ), 2 runs (123 to 136 atoms): 211 to 296 s each on 16 vCPUs (AMD EPYC, Intel Xeon).", "search for the precursor's poses on the layer with the learned potential PET-MAD and D3(BJ), 2 runs (127 to 140 atoms): 694 to 824 s each on 16 vCPUs (AMD EPYC).", "search for the precursor's reaction in the layer with the learned potential PET-MAD and D3(BJ), 3 runs (127 to 140 atoms): 1,726 to 2,894 s each on 16 vCPUs (AMD EPYC).", "r²SCAN+rVV10 relaxation of a molecule in the DFT code, with the learned potential PET-MAD choosing the steps (4 atoms): 19 s on 8 vCPUs (Intel Xeon).", "r²SCAN+rVV10 single point of a molecule in the DFT code, with a search for lower electronic states (4 atoms): 110 s on 8 vCPUs (Intel Xeon).", "r²SCAN+rVV10 relaxation, with the learned potential PET-MAD choosing the steps, 11 runs (123 to 140 atoms): 40 to 572 s each on 16 vCPUs (AMD EPYC).", "anneals by molecular dynamics, and relaxations with a learned potential, and not DFT, 7 runs (127 to 140 atoms): 71 to 163 s each on one shared H100.", "r²SCAN+rVV10 single point, with a search for lower electronic states, 11 runs (123 to 140 atoms): 734 to 3,117 s each on 16 vCPUs (AMD EPYC, Intel Xeon).", "r²SCAN+rVV10 search for a saddle in the DFT code, with the learned potential PET-MAD choosing the steps, 4 runs (127 to 140 atoms): 291 to 653 s each on 16 vCPUs (AMD EPYC, Intel Xeon).", "rev-vdW-DF2 single point, with a search for lower electronic states, 11 runs (123 to 140 atoms): 327 to 1,400 s each on 16 vCPUs (AMD EPYC, Intel Xeon).", "optB88-vdW single point, with a search for lower electronic states, 11 runs (123 to 140 atoms): 330 to 1,639 s each on 16 vCPUs (AMD EPYC, Intel Xeon).", "rev-vdW-DF2 single point of a molecule in the DFT code, with a search for lower electronic states (4 atoms): 32 s on 8 vCPUs (Intel Xeon).", "optB88-vdW single point of a molecule in the DFT code, with a search for lower electronic states (4 atoms): 34 s on 8 vCPUs (Intel Xeon)."]}